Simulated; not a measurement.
{"formula": "Co2NbSn", "space_group": "Fm-3m", "property": "Bader charges", "method": {"name": "r²SCAN, with Bader's analysis of the density", "program": "our DFT code", "known_error": "In our tests on over 100 crystals, our DFT code's and VASP's mean charges of an element differed by 0.01 e in the median, and by about 0.3 e at most, in perchlorates, where our DFT code's match a calculation with all the electrons."}, "notes": ["A Bader charge is not an oxidation state: in a salt it's usually smaller, and in an alloy it also counts how the atoms share the space.", "Our own script averages the atoms' charges, and gives any maximum of the density on a bond between two like atoms of a non-metal or metalloid to those atoms.", "Electrons between the atoms, as in an electride, count as an atom's unless the density has a maximum there.", "The values leave out spin–orbit coupling.", "The remaining notes are on the crystal's structure and ground state.", "r²SCAN puts the magnetic metals Cr, Fe and Co too low in energy beside many of their compounds, so one that has been made can seem unstable, most of all where that element is among its competing phases.", "r²SCAN can give a metal moments that are too large, or that the real one lacks, and can choose the wrong order."], "structure": {"cell": {"a": 6.161}, "sites": [["Co", "8c", 0.25, 0.25, 0.25], ["Nb", "4a", 0, 0, 0], ["Sn", "4b", 0.5, 0.5, 0.5]], "relaxed_in": "r²SCAN", "starting_structure": "a calculated one from the Open Quantum Materials Database"}, "values": {"mean_charges_e": {"Co": -0.49, "Nb": 0.98, "Sn": -0.01}, "mean_basin_volumes_Å3": {"Co": 13.4, "Nb": 14.2, "Sn": 17.5}}, "ground_state": {"method": "r²SCAN", "program": "our DFT code", "energy_above_hull_meV_per_atom": 95, "magnetic_order": "ferromagnetic"}, "notes_on_the_results": {"notes": ["The remaining notes are on the crystal's structure and ground state.", "The crystal's relaxation began in space group Pmma with 16 atoms in the primitive cell, and ended within 0.03 Å of the higher symmetry of space group Fm-3m."]}, "run_times": {"this_property": ["Our DFT code, r²SCAN single point with Bader charges (16 atoms, 360 k-points, spin-polarised): 2.1 min on 16 vCPUs (AMD EPYC)."]}}